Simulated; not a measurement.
{"formula": "C12H26Br2CaN6O8", "space_group": "P-1", "property": "orbital make-up of the electronic states", "method": {"name": "r²SCAN+rVV10, with Löwdin's projections of the states", "program": "our DFT code", "known_error": "In our tests on 61 crystals, our DFT code and VASP agreed within 0.05 eV on a centre and 1 point on a share nine times in ten, but another choice of orbitals often changes a share by 10 to 60% of itself, and typically moves a centre by 0.1 eV, or by 0.3 for an early metal's d and 0.7 for a metal's p."}, "notes": ["Our DFT code projects the states on free atoms' orbitals, made orthogonal by Löwdin's method, and our own script averages over energy, so counts and shares are approximate.", "A shell's centre is the mean energy of the middle 80% of its filled states, over all its element's atoms, and its marks are the means around their 10% and 90% points. Its count includes its share of the bonds, so a formally empty shell has one too.", "What a shell has below the lowest energy that is counted, as in the 2s bands of N, O and F, is left out, so its count can be short.", "Energies are from the valence-band top, and states are counted down to −12 eV. A shell may have gaps between its marks, so its centre is a mean and needn't be a level. Weight in a distant band can pull a mark far out, and the centre too.", "The shares of the highest filled and the lowest empty state are means over any states that are degenerate with them. Those within 0.3 eV can differ, since a flatter band nearby can outweigh that state.", "The rest of the states lies in shells that aren't named, such as most elements' outer s, or in no orbital, as between the atoms. Most metals' empty p shells aren't projected on, so their neighbours' counts and shares take in part of that weight.", "The empty d shell of Ca is projected on for the shares, and not for the counts.", "The d shell of Ca is wide enough to take in part of the neighbours' states, so its weight in the filled states can be too high.", "These states are calculated without spin–orbit coupling, which would split Br 4p.", "The remaining notes are on the crystal's structure and ground state.", "The gap in r²SCAN+rVV10 is typically 20 to 30% too narrow, by our tests."], "values": {"filled_shells": {"C 2p": {"electrons_per_atom": 2.6, "centre_eV": -5.46, "lower_mark_eV": -9.7, "upper_mark_eV": -0.8}, "O 2p": {"electrons_per_atom": 4.9, "centre_eV": -4.02, "lower_mark_eV": -8.0, "upper_mark_eV": -1.3}, "N 2p": {"electrons_per_atom": 3.7, "centre_eV": -5.87, "lower_mark_eV": -9.9, "upper_mark_eV": -1.8}, "H 1s": {"electrons_per_atom": 0.5, "centre_eV": -6.84, "lower_mark_eV": -10.0, "upper_mark_eV": -3.7}, "Br 4p": {"electrons_per_atom": 5.7, "centre_eV": -0.98, "lower_mark_eV": -1.4, "upper_mark_eV": -0.8}}, "shares_within_0.3_eV_of_the_valence_band_top_percent": {"C 2p": 85, "Br 4p": 5, "N 2p": 4, "O 2p": 4, "H 1s": 2, "the rest": 1}, "shares_within_0.3_eV_of_the_conduction_band_bottom_percent": {"C 2p": 47, "O 2p": 23, "H 1s": 8, "N 2p": 6, "Ca 3d": 5, "the rest": 10}, "shares_of_the_highest_filled_state_percent": {"C 2p": 86, "N 2p": 5, "Br 4p": 4, "O 2p": 2, "H 1s": 2, "the rest": 1}, "shares_of_the_lowest_empty_state_percent": {"C 2p": 46, "O 2p": 20, "H 1s": 9, "N 2p": 8, "Ca 3d": 6, "the rest": 11}}, "structure": {"cell": {"a": 4.792, "b": 9.822, "c": 11.774, "alpha": 94.81, "beta": 97.2, "gamma": 101.99}, "sites": [["Ca", "1a", 0, 0, 0], ["C", "2i", 0.1214, 0.3221, 0.4648], ["C", "2i", 0.1635, 0.7241, 0.7012], ["C", "2i", 0.2793, 0.8083, 0.6242], ["C", "2i", 0.4384, 0.0579, 0.8152], ["C", "2i", 0.4479, 0.0825, 0.356], ["C", "2i", 0.4794, 0.9371, 0.306], ["O", "2i", 0.2067, 0.2346, 0.0687], ["O", "2i", 0.1732, 0.0282, 0.8223], ["O", "2i", 0.2382, 0.6215, 0.9613], ["O", "2i", 0.3633, 0.9218, 0.1016], ["N", "2i", 0.0897, 0.3571, 0.3564], ["N", "2i", 0.0981, 0.7784, 0.5203], ["N", "2i", 0.1989, 0.8372, 0.3004], ["H", "2i", 0.0388, 0.8756, 0.2538], ["H", "2i", 0.079, 0.2999, 0.0601], ["H", "2i", 0.1508, 0.8202, 0.3847], ["H", "2i", 0.2309, 0.4287, 0.3213], ["H", "2i", 0.2096, 0.7422, 0.2595], ["H", "2i", 0.2941, 0.6065, 0.0415], ["H", "2i", 0.2381, 0.7161, 0.7899], ["H", "2i", 0.3006, 0.3713, 0.5305], ["H", "2i", 0.2855, 0.1149, 0.2969], ["H", "2i", 0.3977, 0.284, 0.0564], ["H", "2i", 0.2471, 0.536, 0.9146], ["H", "2i", 0.3612, 0.0706, 0.4372], ["H", "2i", 0.3582, 0.0999, 0.6386], ["Br", "2i", 0.4581, 0.4089, 0.7783]], "relaxed_in": "r²SCAN+rVV10", "starting_structure": "a measured one from the Crystallography Open Database"}, "ground_state": {"method": "r²SCAN+rVV10", "program": "our DFT code", "energy_above_hull_meV_per_atom": 115, "magnetic_order": "none"}, "run_times": {"this_property": ["Our DFT code, r²SCAN+rVV10 single point with density of states, 2 runs (55 atoms, 54 k-points, 360-point k-mesh for the density of states): 2.1 to 2.2 min each on 16 vCPUs (AMD EPYC).", "Of these, the runs added for the analysis of the shells (methods run: r²SCAN+rVV10) used 35 vCPU-minutes.", "Of these, the runs added for the analysis of the band edges (methods run: r²SCAN+rVV10) used 33 vCPU-minutes.", "A calculation may also rest on runs that weren't added for it."]}}